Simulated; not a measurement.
{"formula": "LiZnPO4·H2O", "space_group": "Pna2_1", "property": "band gap", "method": {"name": "HSE06, without phonons or spin–orbit coupling, but for the values that name the coupling", "program": "dft"}, "notes": ["Coordinates of k are in the reciprocal axes of the conventional cell."], "values": {"band_gap_eV": 6.22, "gap_type": "indirect", "valence_top_at": "zone-boundary point k = (0, 0.5, 0)", "conduction_bottom_at": "Γ", "least_direct_gap_eV": 6.31, "least_direct_gap_at": "Γ", "band_gap_with_spin_orbit_eV": 6.22}, "structure": {"cell": {"a": 10.789, "b": 7.946, "c": 4.978}, "sites": [["Li", "4a", 0.1906, 0.1881, 0], ["Zn", "4a", 0.1237, 0.3786, 0.4998], ["H", "4a", -0.0168, 1.0039, 0.6118], ["H", "4a", 0.025, 0.8228, 0.5804], ["P", "4a", 0.1636, 0.5942, 0.9964], ["O", "4a", 0.0221, 0.0904, 0.9874], ["O", "4a", 0.0436, 0.6866, 0.9199], ["O", "4a", 0.1613, 0.4142, 0.8773], ["O", "4a", 0.1788, 0.5794, 0.3039], ["O", "4a", 0.2263, 0.1917, 0.3777]], "relaxed_in": "r²SCAN", "starting_structure": "a calculated one from the Materials Project"}, "ground_state": {"method": "r²SCAN", "program": "dft", "energy_above_hull_meV_per_atom": 11, "band_gap_eV": 4.89, "magnetic_order": "none"}, "notes_on_the_results": {"notes": ["Spin–orbit coupling doesn't change the gap in r²SCAN on this structure, and so is taken not to change HSE06's.", "The remaining notes are on the crystal's structure and ground state.", "Another structure of this formula, a measured one (COD 7028168) in space group Pca2_1, lies 5 meV per atom below the crystal."], "on_the_method": {"known_error": "In our tests on 19 crystals other than halides to which it gave over 6 eV, HSE06 missed the measured gap, mostly an edge of absorption, by 0.65 eV on average, and was usually too narrow."}}, "run_times": {"this_property": ["HSE06 single point with band energies (40 atoms, 18 k-points, bands at 6 k-points): 67 s on 16 vCPUs (AMD EPYC).", "r²SCAN+SOC single point with band energies (40 atoms, 45 k-points, with a search for the band edges over many further k-points): 2.1 min on 16 vCPUs (AMD EPYC).", "Together these used 52 vCPU-minutes.", "Of these, the runs added for a study of the band edges with spin–orbit coupling (methods run: r²SCAN+SOC) used 34 vCPU-minutes.", "A calculation may also rest on runs that weren't added for it."]}}